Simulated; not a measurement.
{"formula": "Sc2ZrRh", "space_group": "P4/mmm", "property": "orbital make-up of the electronic states", "method": {"name": "r²SCAN, with Löwdin's projections of the states", "program": "our DFT code", "known_error": "In our tests on 61 crystals, our DFT code and VASP agreed within 0.05 eV on a centre and 1 point on a share nine times in ten, but another choice of orbitals often changes a share by 10 to 60% of itself, and typically moves a centre by 0.1 eV, or by 0.3 for an early metal's d and 0.7 for a metal's p."}, "notes": ["Our DFT code projects the states on free atoms' orbitals, made orthogonal by Löwdin's method, and our own script averages over energy, so counts and shares are approximate.", "A shell's centre is the mean energy of the middle 80% of its filled states, over all its element's atoms, and its marks are the means around their 10% and 90% points. Its count includes its share of the bonds, so a formally empty shell has one too.", "Energies are from the Fermi level, and states are counted down to −12 eV, or −17 for Sc 3d and Zr 4d. A shell may have gaps between its marks, so its centre is a mean and needn't be a level. Weight in a distant band can pull a mark far out, and the centre too.", "Densities of states are of both spins, and are converged to about 5%, except beside narrow peaks and in dips. Those at the Fermi level are averaged over about 0.1 eV, so beside a steep edge they take in its tail.", "The rest of the states lies in shells that aren't named, such as most elements' outer s, or in no orbital, as between the atoms. Most metals' empty p shells aren't projected on, so their neighbours' counts and shares take in part of that weight.", "The d shell of Sc is wide enough to take in part of the neighbours' states, so its weight in the filled states and at the Fermi level can be too high."], "caution": "The crystal's structure or ground state is in some doubt; see the notes after the results.", "structure": {"cell": {"a": 3.236, "c": 7.705}, "sites": [["Sc", "2g", 0, 0, 0.2955], ["Zr", "1c", 0.5, 0.5, 0], ["Rh", "1d", 0.5, 0.5, 0.5]], "relaxed_in": "r²SCAN", "starting_structure": "a calculated one from the Alexandria database"}, "values": {"filled_shells": {"Sc 3d": {"electrons_per_atom": 1.8, "centre_eV": -1.88, "lower_mark_eV": -3.7, "upper_mark_eV": -0.3}, "Zr 4d": {"electrons_per_atom": 3.2, "centre_eV": -1.06, "lower_mark_eV": -2.5, "upper_mark_eV": -0.3}, "Rh 4d": {"electrons_per_atom": 8.4, "centre_eV": -2.95, "lower_mark_eV": -3.9, "upper_mark_eV": -1.8}}, "states_at_the_fermi_level_per_eV_per_atom": 0.85, "mean_states_per_eV_per_atom_in_ranges_from_the_fermi_level": {"−1.5 to 0 eV": 0.88, "−0.3 to 0 eV": 0.74, "0 to 0.3 eV": 1.0, "0 to 1.5 eV": 0.99}, "shares_at_the_fermi_level_percent": {"Zr 4d": 40, "Sc 3d": 28, "Rh 4d": 13, "the rest": 20}, "states_at_the_fermi_level_per_eV_per_atom_of_its_element": {"Sc 3d": 0.48, "Zr 4d": 1.35, "Rh 4d": 0.42}}, "ground_state": {"method": "r²SCAN", "program": "our DFT code", "energy_above_hull_meV_per_atom": 67, "magnetic_order": "antiferromagnetic"}, "notes_on_the_results": {"notes": ["Within 1.5 eV of the Fermi level the density of states, per eV and atom and averaged over about 0.1 eV, is highest (1.22) at the upper end of that range. Within 1.5 eV of the Fermi level it is lowest (0.53) at the lower end of that range.", "The remaining notes are on the crystal's structure and ground state.", "DFT often gives a metal weak moments that the real one lacks, so this one's may not be real."]}, "run_times": {"this_property": ["Our DFT code, r²SCAN single point with density of states, 2 runs (4 atoms, 605 k-points, 3,600-point k-mesh for the density of states, spin-polarised): 2.2 min each on 4 vCPUs (Intel Xeon)."]}}